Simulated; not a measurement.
{"formula": "BaPbGeS4", "space_group": "P2_1/m", "property": "Bader charges", "method": {"name": "r²SCAN+rVV10, with Bader's analysis of the density", "program": "our DFT code", "known_error": "In our tests on over 100 crystals, our DFT code's and VASP's mean charges of an element differed by 0.01 e in the median, and by about 0.3 e at most, in perchlorates, where our DFT code's match a calculation with all the electrons."}, "notes": ["Sites are numbered by element in the order of the structure's list, and are given only where an element's atoms differ by 0.05 e or more.", "A Bader charge is not an oxidation state: in a salt it's usually smaller, and in an alloy it also counts how the atoms share the space.", "Our own script averages the atoms' charges, and gives any maximum of the density on a bond between two like atoms of a non-metal or metalloid to those atoms.", "The values leave out spin–orbit coupling.", "The remaining notes are on the crystal's structure and ground state.", "The gap in r²SCAN+rVV10 is typically 20 to 30% too narrow, by our tests.", "With spin–orbit coupling a gap in r²SCAN+rVV10 is usually too narrow, so it needn't be nearer the real one than the gap without."], "values": {"mean_charges_e": {"Ba": 1.53, "Pb": 1.14, "Ge": 1.42, "S": -1.02}, "charges_of_unlike_sites_e": {"S1": -1.0, "S2": -1.08, "S3": -1.0}, "mean_basin_volumes_Å3": {"Ba": 26.9, "Pb": 24.1, "Ge": 12.0, "S": 30.0}}, "structure": {"cell": {"a": 6.718, "b": 6.726, "c": 8.548, "beta": 108.72}, "sites": [["Ba", "2e", 0.2212, 0.25, 0.431], ["Pb", "2e", 0.27, 0.25, 0.9581], ["Ge", "2e", 0.7146, 0.25, 0.804], ["S", "2e", 0.9061, 0.25, 0.0677], ["S", "2e", 0.9117, 0.25, 0.6397], ["S", "4f", 0.4979, 0.0076, 0.2521]], "relaxed_in": "r²SCAN+rVV10", "starting_structure": "a calculated one from the Alexandria database"}, "ground_state": {"method": "r²SCAN+rVV10", "program": "our DFT code", "energy_above_hull_meV_per_atom": 0, "magnetic_order": "none"}, "run_times": {"this_property": ["Our DFT code, r²SCAN+rVV10 single point with Bader charges (14 atoms, 96 k-points): 14 s on 16 vCPUs (Intel Xeon)."]}}